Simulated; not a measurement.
{"material": "amorphous SiO₂/largely crystalline HfO₂ with an oxide layer of 75% Ti and 25% Ga", "family": "dipole layers between amorphous silica and largely crystalline hafnia", "design": {"dopant": "Ga", "codopant": "Ti", "share": 75}, "added_cations_1e14_per_cm2": {"Ga": 1.81, "Ti": 5.44}, "method": "Learned potentials made this structure. NEP89 quenched the two films, and PET-MAD relaxed them, and then, with every mass set to 25 u, melted the middle of the stack at 5000 K, held it at 3200 K for 4.5 ps, cooled it to 1400 K in 9 ps and then to 100 K, and relaxed it. r²SCAN at 500 eV (PAW, Γ point, dipole correction) then relaxed it for up to 12 steps, towards 0.12 eV/Å. Atoms tagged 0 stayed where the potentials put them, and those tagged 2 moved as one body. The undoped stacks' and crystalline oxides' values were calculated beforehand in the DFT code, with the same PAW files. A threshold shift is the vacuum step of a blank, which is the same stack with a layer of HfO₂, less this stack's.", "check_against_measurements": "This method missed its check: for six elements, differences between mean shifts were 0.32 V off, where 0.25 was allowed and predicting no change gives 0.44. That supports a large change's direction, and not its size. The other quantities are unchecked. No measured shift was compared for Ga. Measured with Ti alone, in other stacks: about +0.25 V for 1 nm of its oxide (Maeng et al., Applied Physics Letters 96, 082905, 2010).", "limits": "There is no silicon channel, gate metal or fixed charge, and the layer was put at the interface by hand. The potentials have no explicit long-range electrostatics. PET-MAD's energies favour large dipoles more than r²SCAN's do, so it probably exaggerates differences between layers. The slab's free faces can set its gap. The melt's height is fixed by an assumed volume for each oxide, which the added thickness mostly repeats.", "note": "This is one small glass. Its step scatters from glass to glass by 0.6 to 1.2 V, depending on the layer, so only the mean of many is a prediction. A state's shares are as the DFT code divides it among the atoms, and another division would give other shares.", "zero_of_the_shifts": "The blank only adds HfO₂ to HfO₂, which should shift nothing, yet its vacuum step lies 0.26 ± 0.05 V from that of the stack with no layer, for an unknown cause. So the zero of these shifts is unsure by about that much, and those from the blank were mostly more negative than the measured ones.", "threshold_shift_of_all_cells_V": {"mean": 0.003, "standard_error": 0.065, "cells": 126, "mean_from_the_stack_with_no_layer": 0.259}, "r2SCAN": {"vacuum_step_hafnia_less_silica_eV": -1.188, "slab_gap_eV": 2.883, "highest_filled_state_shares": {"O": 0.95, "Si": 0.0, "Hf": 0.05, "Ga": 0.0, "Ti": 0.0}, "lowest_empty_state_shares": {"O": 0.2, "Si": 0.0, "Hf": 0.03, "Ga": 0.0, "Ti": 0.76}, "threshold_shift_V": 0.22, "largest_force_left_eV_per_angstrom": 0.08, "dopants": {"Ga": {"effective_coordination_number": 4.32, "oxygen_bond_angstrom": 1.852, "share_of_its_oxygens_on_Si": 0.22, "share_of_its_oxygens_on_Hf": 0.78}, "Ti": {"effective_coordination_number": 4.27, "oxygen_bond_angstrom": 1.856, "share_of_its_oxygens_on_Si": 0.1, "share_of_its_oxygens_on_Hf": 0.81}}, "Si_O_Si_bridges": 46, "oxygens_on_one_Si": 4, "O_O_bonds": 0}, "structure_from_the_learned_potentials": {"cell_angstrom": [10.5, 10.5, 29.0], "elements": "O O O Si O O Si O O Si Si Si O O Si Si O Si O Si O Si Si Si O O Si O Si O O O Si Si O O Si O O Si O O Si O O O O O O O O O O Si O Si Si O O Si O O O O O O O O Si O O O O Hf Hf O O O O O O O O Hf Hf O O Hf O O O Hf O O O O Hf Hf O O O O Hf O Hf O O O Hf O Hf Hf O O O O O Hf Hf Hf O O O Hf Hf O O Hf O Hf O O O Hf O Hf O O O O Hf O Hf O Ga O Ti O O O O O O O O O Ti Ti Ti Ga O O O Ti O O Ti", "tags": "01101111001111000100001000001101110101111011110100001100111001111000101021211221222121121211111111222211122221221211122112212211122222112112221111111111111111111111111", "positions_angstrom": [[9.99, 1.163, 5.394], [7.306, 0.623, 11.338], [4.108, 8.872, 12.88], [6.334, 0.602, 7.184], [10.306, 7.866, 9.271], [7.452, 5.206, 12.424], [8.308, 3.977, 11.819], [0.453, 9.054, 11.36], [8.33, 4.993, 7.886], [7.31, 4.896, 9.15], [0.007, 1.73, 9.288], [4.144, 8.671, 9.729], [8.511, 9.31, 10.142], [0.571, 2.761, 10.402], [10.016, 8.405, 7.774], [2.273, 7.023, 7.004], [2.165, 5.665, 6.106], [7.401, 6.606, 11.594], [5.89, 4.426, 8.47], [10.462, 2.546, 6.183], [2.137, 4.033, 8.175], [7.879, 7.685, 5.96], [3.412, 4.748, 12.066], [8.198, 4.75, 6.27], [9.816, 9.944, 7.274], [5.176, 10.099, 6.632], [4.969, 8.501, 6.854], [7.59, 0.715, 6.165], [8.092, 1.034, 12.696], [7.112, 6.268, 10.013], [8.616, 7.689, 7.398], [4.668, 0.983, 12.819], [0.708, 4.124, 11.261], [9.665, 8.342, 10.671], [2.608, 6.528, 8.529], [7.878, 3.825, 10.248], [9.007, 10.452, 5.948], [1.921, 4.144, 12.348], [3.533, 4.758, 10.426], [7.883, 0.245, 9.875], [2.484, 0.108, 11.67], [3.49, 7.952, 6.409], [4.573, 7.456, 12.25], [8.878, 7.316, 11.651], [8.975, 1.386, 9.607], [1.354, 9.357, 14.588], [8.546, 9.016, 5.197], [9.839, 4.43, 12.004], [6.987, 0.029, 8.549], [0.841, 7.789, 7.053], [8.214, 6.169, 5.427], [1.482, 3.083, 5.822], [4.224, 7.388, 10.682], [4.053, 10.281, 12.024], [6.249, 7.796, 6.116], [5.566, 3.624, 7.071], [2.381, 5.161, 9.329], [6.206, 7.398, 12.337], [0.891, 0.404, 9.492], [2.477, 4.132, 6.59], [10.492, 2.224, 7.766], [8.144, 2.639, 12.662], [4.764, 9.936, 10.57], [2.573, 9.048, 9.532], [4.52, 3.882, 12.862], [5.664, 2.043, 7.384], [4.088, 3.887, 6.443], [4.992, 8.235, 8.442], [1.592, 9.892, 10.524], [6.736, 4.058, 6.023], [1.019, 5.306, 10.194], [9.41, 3.754, 5.84], [3.44, 0.391, 21.789], [1.87, 7.314, 19.125], [2.027, 5.647, 22.274], [10.379, 6.693, 19.185], [0.295, 4.846, 16.045], [8.648, 2.149, 23.754], [8.65, 9.145, 23.755], [8.26, 5.059, 16.029], [0.912, 0.398, 21.989], [6.163, 3.899, 21.989], [0.59, 9.148, 23.801], [3.114, 3.962, 19.462], [9.944, 0.397, 23.381], [1.022, 8.48, 17.437], [3.432, 10.135, 16.271], [2.028, 9.147, 22.275], [1.738, 0.554, 18.037], [8.649, 5.649, 23.756], [9.752, 1.242, 18.964], [6.308, 3.941, 19.228], [4.76, 5.165, 18.596], [4.739, 2.879, 19.757], [4.653, 0.215, 18.852], [5.92, 7.618, 17.086], [5.121, 9.499, 17.403], [8.029, 0.243, 19.517], [8.691, 7.392, 21.797], [3.398, 9.145, 23.747], [8.692, 0.393, 21.798], [0.59, 2.148, 23.802], [9.629, 3.057, 19.805], [3.586, 8.102, 17.952], [4.299, 6.318, 16.91], [6.164, 0.4, 21.989], [3.439, 3.895, 21.791], [0.911, 3.897, 21.986], [4.692, 7.397, 23.376], [9.911, 10.249, 16.216], [7.28, 9.149, 22.282], [2.026, 2.149, 22.274], [7.28, 8.993, 20.194], [5.838, 2.148, 23.802], [2.312, 5.685, 20.225], [7.212, 10.179, 17.769], [2.36, 5.905, 17.703], [4.691, 0.397, 23.375], [9.944, 3.897, 23.38], [2.724, 1.539, 16.36], [2.1, 2.219, 20.184], [0.913, 7.397, 21.988], [6.165, 7.399, 21.991], [9.742, 5.302, 17.625], [4.692, 3.897, 23.375], [5.838, 5.647, 23.803], [7.512, 2.181, 20.12], [7.793, 10.306, 15.796], [7.37, 5.702, 20.118], [7.278, 2.149, 22.281], [3.397, 2.146, 23.745], [3.398, 5.649, 23.746], [0.591, 5.646, 23.801], [9.944, 7.397, 23.38], [4.115, 2.327, 15.211], [8.499, 7.401, 19.666], [3.441, 7.393, 21.79], [0.436, 4.092, 18.86], [2.051, 9.179, 20.094], [8.689, 3.896, 21.798], [7.279, 5.648, 22.283], [5.838, 9.15, 23.802], [2.958, 0.446, 19.734], [7.885, 8.284, 15.301], [5.477, 1.268, 14.394], [8.381, 1.771, 16.026], [7.511, 3.312, 16.159], [9.538, 9.271, 19.13], [1.216, 1.648, 15.124], [2.653, 3.13, 17.57], [7.181, 0.48, 13.901], [5.776, 5.657, 15.468], [6.24, 3.199, 17.389], [9.563, 0.45, 13.148], [8.469, 3.902, 18.431], [3.331, 7.409, 15.416], [2.338, 8.651, 16.029], [4.87, 4.116, 14.632], [7.32, 6.786, 16.09], [1.937, 4.527, 16.535], [5.768, 0.022, 15.78], [6.402, 3.023, 14.679], [8.33, 6.889, 17.701], [0.261, 0.238, 14.561], [3.449, 4.807, 15.572], [3.704, 6.2, 12.786], [0.153, 10.089, 17.934]]}, "structure_after_r2SCAN": {"cell_angstrom": [10.5, 10.5, 29.0], "elements": "O O O Si O O Si O O Si Si Si O O Si Si O Si O Si O Si Si Si O O Si O Si O O O Si Si O O Si O O Si O O Si O O O O O O O O O O Si O Si Si O O Si O O O O O O O O Si O O O O Hf Hf O O O O O O O O Hf Hf O O Hf O O O Hf O O O O Hf Hf O O O O Hf O Hf O O O Hf O Hf Hf O O O O O Hf Hf Hf O O O Hf Hf O O Hf O Hf O O O Hf O Hf O O O O Hf O Hf O Ga O Ti O O O O O O O O O Ti Ti Ti Ga O O O Ti O O Ti", "tags": "01101111001111000100001000001101110101111011110100001100111001111000101021211221222121121211111111222211122221221211122112212211122222112112221111111111111111111111111", "positions_angstrom": [[9.99, 1.163, 5.394], [7.145, 0.628, 11.323], [4.096, 8.914, 12.854], [6.334, 0.602, 7.184], [10.258, 7.887, 9.28], [7.373, 5.194, 12.422], [8.185, 3.925, 11.84], [0.432, 9.022, 11.371], [8.33, 4.993, 7.886], [7.31, 4.896, 9.15], [-0.032, 1.721, 9.292], [4.106, 8.674, 9.704], [8.48, 9.342, 10.216], [0.56, 2.753, 10.387], [10.016, 8.405, 7.774], [2.273, 7.023, 7.004], [2.165, 5.665, 6.106], [7.366, 6.592, 11.595], [5.89, 4.426, 8.47], [10.462, 2.546, 6.183], [2.137, 4.033, 8.175], [7.879, 7.685, 5.96], [3.276, 4.808, 12.099], [8.198, 4.75, 6.27], [9.816, 9.944, 7.274], [5.176, 10.099, 6.632], [4.969, 8.501, 6.854], [7.59, 0.715, 6.165], [7.82, 1.007, 12.743], [7.107, 6.267, 10.007], [8.616, 7.689, 7.398], [4.559, 1.048, 12.737], [0.605, 4.129, 11.236], [9.625, 8.34, 10.694], [2.608, 6.528, 8.529], [7.81, 3.803, 10.253], [9.007, 10.452, 5.948], [1.772, 4.245, 12.359], [3.433, 4.785, 10.467], [7.834, 0.259, 9.904], [2.423, 0.095, 11.631], [3.49, 7.952, 6.409], [4.539, 7.486, 12.234], [8.845, 7.294, 11.658], [8.933, 1.401, 9.644], [0.857, 9.137, 14.671], [8.546, 9.016, 5.197], [9.732, 4.324, 12.007], [6.987, 0.029, 8.549], [0.841, 7.789, 7.053], [8.214, 6.169, 5.427], [1.482, 3.083, 5.822], [4.2, 7.405, 10.668], [3.992, 10.306, 11.968], [6.249, 7.796, 6.116], [5.566, 3.624, 7.071], [2.315, 5.167, 9.33], [6.17, 7.404, 12.323], [0.821, 0.374, 9.483], [2.477, 4.132, 6.59], [10.492, 2.224, 7.766], [7.918, 2.616, 12.715], [4.708, 9.955, 10.523], [2.53, 9.03, 9.499], [4.272, 3.882, 12.967], [5.664, 2.043, 7.384], [4.088, 3.887, 6.443], [4.992, 8.235, 8.442], [1.541, 9.862, 10.5], [6.736, 4.058, 6.023], [0.912, 5.297, 10.146], [9.41, 3.754, 5.84], [2.742, 0.212, 21.836], [1.267, 7.152, 19.185], [1.329, 5.469, 22.321], [9.776, 6.534, 19.272], [-0.29, 4.584, 16.123], [7.95, 1.97, 23.8], [7.952, 8.966, 23.801], [7.727, 4.953, 16.114], [0.214, 0.22, 22.035], [5.465, 3.721, 22.036], [-0.108, 8.97, 23.847], [2.446, 3.777, 19.527], [9.246, 0.219, 23.428], [0.422, 8.308, 17.5], [2.94, 9.972, 16.291], [1.33, 8.969, 22.321], [1.199, 0.379, 18.037], [7.951, 5.471, 23.803], [9.173, 1.088, 19.079], [5.649, 3.778, 19.293], [4.095, 5.016, 18.7], [4.079, 2.694, 19.805], [4.043, 0.037, 18.868], [5.346, 7.474, 17.172], [4.604, 9.373, 17.413], [7.442, 0.079, 19.581], [7.993, 7.214, 21.843], [2.7, 8.967, 23.794], [7.994, 0.214, 21.844], [-0.109, 1.97, 23.848], [9.0, 2.908, 19.87], [2.994, 7.961, 17.99], [3.73, 6.165, 17.005], [5.466, 0.222, 22.035], [2.74, 3.716, 21.837], [0.212, 3.719, 22.033], [3.993, 7.219, 23.422], [9.418, 10.131, 16.254], [6.582, 8.97, 22.328], [1.328, 1.97, 22.32], [6.652, 8.83, 20.236], [5.139, 1.969, 23.849], [1.648, 5.505, 20.272], [6.641, 10.023, 17.82], [1.722, 5.781, 17.714], [3.993, 0.218, 23.421], [9.246, 3.718, 23.427], [2.294, 1.388, 16.397], [1.444, 2.022, 20.231], [0.215, 7.218, 22.034], [5.466, 7.221, 22.037], [9.196, 5.148, 17.695], [3.993, 3.719, 23.422], [5.14, 5.469, 23.85], [6.861, 2.012, 20.154], [7.314, 10.196, 15.882], [6.703, 5.542, 20.17], [6.58, 1.97, 22.327], [2.698, 1.967, 23.791], [2.7, 5.47, 23.792], [-0.107, 5.468, 23.847], [9.245, 7.218, 23.426], [3.677, 2.166, 15.228], [7.879, 7.239, 19.73], [2.742, 7.215, 21.836], [-0.163, 3.916, 18.939], [1.392, 9.03, 20.13], [7.99, 3.718, 21.844], [6.581, 5.47, 22.329], [5.14, 8.971, 23.848], [2.354, 0.275, 19.77], [7.358, 8.168, 15.414], [5.137, 1.203, 14.417], [7.839, 1.653, 16.303], [6.994, 3.207, 16.327], [8.932, 9.112, 19.185], [0.815, 1.469, 15.155], [2.084, 2.966, 17.607], [6.909, 0.46, 13.965], [5.251, 5.51, 15.597], [5.585, 3.122, 17.435], [9.272, 0.355, 13.142], [7.864, 3.776, 18.491], [2.804, 7.245, 15.484], [1.828, 8.479, 16.146], [4.421, 3.985, 14.766], [6.776, 6.664, 16.184], [1.382, 4.362, 16.549], [5.297, -0.093, 15.772], [6.002, 2.92, 14.778], [7.756, 6.739, 17.78], [-0.156, 0.064, 14.619], [2.923, 4.64, 15.641], [3.631, 6.26, 12.778], [-0.401, 9.92, 18.002]]}, "run_times": ["melt and quench of 2 cells with the learned potential PET-MAD, 64 runs (167 atoms): 2,525 to 5,817 s each on 4 vCPUs (AMD EPYC, Intel Xeon).", "r²SCAN relaxation, 128 runs (167 atoms): 104 to 1,191 s each on 16 vCPUs (AMD EPYC, Intel Xeon).", "HSE06 single point, 4 runs (167 atoms): 773 to 1,158 s each on 16 vCPUs (Intel Xeon)."]}